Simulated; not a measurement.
{"material": "amorphous W₅₈B₃₇Ta₅", "nominal_atomic_percent": {"B": 37.0, "Ta": 5.0, "W": 58.0}, "how_its_cells_were_made": "The learned potential PET-MAD-S 1.6 cooled 6 melts of about 100 atoms (starting temperature 4500 K) at 120 K/ps, with its pressure corrected to DFT's, to 45% of their starting temperature, and then to 300 K in a few ps. VASP, in r²SCAN at one k-point, without spin, then relaxed each glass's atoms and volume at 0 K. So fast a quench leaves more disorder than a real glass has, and the composition may really crystallise or unmix.", "cell": "Number 4 of 6. One cell's values scatter about the glass's.", "atoms_in_the_cell": {"B": 37, "Ta": 5, "W": 58}, "structure": {"method": "A learned potential's quench, relaxed in r²SCAN by VASP.", "cubic_cell_side_angstrom": 10.775, "positions_angstrom": {"B": [[3.46, 3.36, 7.33], [2.73, 1.13, 4.7], [1.33, 1.43, 8.72], [6.59, 1.5, 1.97], [7.45, 0.71, 0.78], [4.07, 6.67, 2.66], [6.65, 0.28, 9.96], [8.8, 3.77, 4.25], [6.88, 1.5, 8.71], [3.26, 9.88, 1.8], [0.36, 4.96, 0.72], [10.26, 10.05, 3.46], [0.6, 6.3, 5.41], [1.32, 8.07, 8.33], [0.55, 2.28, 2.11], [10.28, 5.07, 8.88], [3.11, 4.62, 2.22], [7.69, 5.68, 0.43], [1.61, 3.89, 1.62], [5.85, 3.09, 2.11], [0.11, 0.78, 9.73], [7.82, 3.1, 8.96], [5.89, 6.31, 3.03], [5.4, 6.88, 8.39], [9.47, 8.92, 2.21], [9.27, 8.42, 7.74], [1.95, 8.63, 9.88], [9.81, 8.4, 0.41], [0.34, 8.92, 7.13], [1.81, 5.68, 6.52], [4.08, 10.76, 9.39], [2.51, 4.03, 6.0], [10.16, 1.98, 6.14], [6.07, 0.79, 5.36], [4.93, 6.76, 10.11], [3.83, 4.5, 8.7], [4.65, 3.83, 10.07]], "Ta": [[2.15, 3.04, 3.76], [6.78, 4.72, 5.44], [0.67, 2.75, 10.67], [7.63, 9.97, 8.08], [2.19, 0.09, 10.69]], "W": [[5.46, 9.0, 9.56], [4.88, 7.22, 4.76], [10.58, 6.65, 7.42], [1.6, 4.31, 8.21], [2.72, 8.48, 3.45], [7.85, 9.37, 0.29], [10.48, 4.36, 2.77], [10.17, 2.81, 8.18], [6.53, 9.39, 5.17], [2.17, 7.93, 6.11], [3.59, 2.61, 1.23], [5.14, 5.07, 1.09], [4.8, 8.44, 7.08], [4.69, 1.13, 3.27], [9.45, 6.62, 1.56], [3.13, 6.93, 8.73], [1.74, 0.4, 2.8], [5.65, 3.25, 7.99], [7.86, 10.54, 2.84], [3.42, 2.08, 9.23], [7.65, 2.19, 6.7], [7.72, 7.58, 3.44], [5.04, 0.08, 0.75], [7.25, 7.14, 7.01], [10.51, 9.36, 9.41], [0.18, 7.6, 3.7], [9.2, 8.66, 5.58], [5.23, 8.96, 2.73], [1.83, 1.85, 6.57], [8.77, 1.19, 9.84], [10.17, 1.78, 3.95], [6.44, 7.31, 0.92], [2.72, 4.91, 10.62], [2.42, 10.04, 8.02], [6.42, 2.61, 10.73], [0.99, 10.2, 5.22], [8.5, 4.8, 7.57], [10.23, 0.2, 7.44], [8.78, 2.4, 1.75], [0.58, 6.69, 10.12], [10.24, 0.27, 1.21], [7.06, 2.36, 3.98], [7.57, 4.8, 2.49], [0.97, 8.82, 1.29], [5.2, 0.47, 7.53], [8.6, 0.3, 5.31], [4.25, 5.5, 6.68], [3.92, 10.24, 5.33], [1.68, 6.35, 1.92], [4.8, 4.32, 3.65], [2.44, 5.73, 4.33], [4.56, 2.47, 5.61], [3.57, 7.89, 0.64], [8.67, 7.12, 9.57], [0.17, 4.02, 5.66], [6.53, 5.32, 9.33], [9.1, 4.25, 10.58], [9.19, 5.93, 4.88]]}}, "density": {"method": "The volume that VASP's r²SCAN gave after the learned potential's quench.", "known_error": "Against 31 measured amorphous metals it was 3% high on average, and its root-mean-square error in a change was 9%.", "g_per_cm3": 15.9}, "resistivity": {"method": "Calculated by the Kubo–Greenwood formula, in r²SCAN without spin, by our plane-wave PAW DFT code, at 500 eV on a shifted 3×3×3 mesh. The formula's delta function is broadened to a half-width of 0.1 eV at 1/e of its height. The conductivity is averaged over the axes. The structure is VASP's relaxed one, with no thermal motion, so the temperature enters only by the Fermi function. Spin–orbit coupling, localisation beyond the cell, and a real sample's impurities, voids and surfaces are left out.", "known_error": "It narrowly missed our bar on 93 measured amorphous metals with under 40% of Mn, Fe and Co. It was about 10% low on average, and the root-mean-square error of the logarithm was 26% (32% among films), against 53% for one constant. By a split made afterwards, the 71 that are based on transition metals give 21% against 28%, with 83% of clearly different pairs in the right order, where our bar is 85%. All ten that measure over 300 µΩ cm came out at 0.4 to 0.7 of that. Only one of the 93 held nitrogen, and none was a boride or phosphide of an early transition metal.", "cautions": ["Some of these results are doubtful; see the notes after them."], "at_300_k_microohm_cm": 183.0, "at_other_broadenings_microohm_cm": {"0.05 eV": 199.0, "0.2 eV": 175.0, "0.4 eV": 154.0}, "notes_on_the_results": {"cautions": ["In this cell, the program found no broadening at which the conductivity is level at 300 K.", "Among the checked alloys that were calculated at 100 to 200 µΩ cm, one constant did as well as this method (22%), so a small difference from another such alloy may not be real."]}}, "density_of_states": {"method": "Our sums over the same levels, in r²SCAN without spin, by our plane-wave PAW DFT code, each broadened by exp(−x²/s²) with s = 0.15 eV, and counting both spins.", "known_error": "It wasn't checked against measurements. A measured Sommerfeld coefficient is larger than the bare one, by the electrons' coupling to vibrations and spins.", "at_the_fermi_level_per_ev_and_atom": 0.4}, "run_times": ["r²SCAN ground state and Kubo–Greenwood sums in our DFT code (100 atoms): 141 s on 16 vCPUs (AMD EPYC)."]}